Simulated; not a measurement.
{"formula": "SrCa2ZnF8", "space_group": "P2/m", "property": "orbital make-up of the electronic states", "method": {"name": "r²SCAN, with Löwdin's projections of the states", "program": "our DFT code", "known_error": "In our tests on 61 crystals, our DFT code and VASP agreed within 0.05 eV on a centre and 1 point on a share nine times in ten, but another choice of orbitals often changes a share by 10 to 60% of itself, and typically moves a centre by 0.1 eV, or by 0.3 for an early metal's d and 0.7 for a metal's p."}, "notes": ["Our DFT code projects the states on free atoms' orbitals, made orthogonal by Löwdin's method, and our own script averages over energy, so counts and shares are approximate.", "A shell's centre is the mean energy of the middle 80% of its filled states, over all its element's atoms, and its marks are the means around their 10% and 90% points. Its count includes its share of the bonds, so a formally empty shell has one too.", "What a shell has below the lowest energy that is counted, as in the 2s bands of N, O and F, is left out, so its count can be short.", "In our tests against measurement (in arXiv:1505.05245 and arXiv:2007.11150), r²SCAN put the d states of Zn and Cd 1.6 to 3.2 eV too high.", "Energies are from the valence-band top, and states are counted down to −12 eV, or −17 for Zn 3d. A shell may have gaps between its marks, so its centre is a mean and needn't be a level. Weight in a distant band can pull a mark far out, and the centre too.", "The shares of the highest filled and the lowest empty state are means over any states that are degenerate with them. Those within 0.3 eV can differ, since a flatter band nearby can outweigh that state.", "The empty d shells of Sr and Ca are projected on for the shares, and not for the counts.", "The d shells of Sr and Ca are wide enough to take in part of the neighbours' states, so their weight in the filled states can be too high.", "The remaining notes are on the crystal's structure and ground state.", "The gap of a halide in r²SCAN is typically 25 to 35% too narrow, by our tests."], "caution": "Some of these results are doubtful; see the notes after them.", "structure": {"cell": {"a": 3.96, "b": 7.546, "c": 5.394, "beta": 94.49}, "sites": [["Sr", "1a", 0, 0, 0], ["Ca", "2l", 0.5, 0.2639, 0.5], ["Zn", "1b", 0, 0.5, 0], ["F", "2m", 0.4885, 0, 0.7345], ["F", "2n", 0.4381, 0.5, 0.2313], ["F", "4o", 0.0345, 0.2755, 0.753]], "relaxed_in": "r²SCAN", "starting_structure": "a calculated one from the Alexandria database"}, "values": {"filled_shells": {"Zn 3d": {"electrons_per_atom": 10.0, "centre_eV": -2.78, "lower_mark_eV": -3.6, "upper_mark_eV": -0.8}, "F 2p": {"electrons_per_atom": 5.8, "centre_eV": -1.65, "lower_mark_eV": -3.1, "upper_mark_eV": -0.5}}, "shares_within_0.3_eV_of_the_valence_band_top_percent": {"F 2p": 76, "Zn 3d": 22, "Ca 3d": 1, "the rest": 1}, "shares_within_0.3_eV_of_the_conduction_band_bottom_percent": {"F 2p": 6, "Sr 4d": 1, "Ca 3d": 1, "the rest": 91}, "shares_of_the_highest_filled_state_percent": {"F 2p": 78, "Zn 3d": 20, "Ca 3d": 1, "the rest": 1}, "shares_of_the_lowest_empty_state_percent": {"F 2p": 4, "Sr 4d": 1, "Ca 3d": 1, "the rest": 93}}, "ground_state": {"method": "r²SCAN", "program": "our DFT code", "energy_above_hull_meV_per_atom": 68, "magnetic_order": "none"}, "notes_on_the_results": {"notes": ["The rest of the states lies in shells that aren't named, such as most elements' outer s, or in no orbital, as between the atoms. At the conduction-band bottom it is so large that the named shells are a poor description. Most metals' empty p shells aren't projected on, so their neighbours' counts and shares take in part of that weight."]}, "run_times": {"this_property": ["Our DFT code, r²SCAN single point with density of states, 2 runs (12 atoms, 140 k-points, 1,232-point k-mesh for the density of states): 19 to 24 s each on 16 vCPUs (AMD EPYC).", "Of these, the runs added for the analysis of the shells (methods run: r²SCAN) used 5.1 vCPU-minutes.", "Of these, the runs added for the analysis of the band edges (methods run: r²SCAN) used 6.4 vCPU-minutes.", "A calculation may also rest on runs that weren't added for it."]}}